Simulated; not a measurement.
{"material": "amorphous Al₅₀Y₂₈Sc₁₃La₉ oxide", "family": "amorphous high-κ oxides", "design": {"base": "Al", "second": "La", "second_percent": 9, "third": "Y", "third_percent": 28, "fourth": "Sc", "fourth_percent": 13, "nitrogen": 0}, "nominal_atomic_percent": {"Al": 20.0, "La": 3.6, "O": 60.0, "Sc": 5.2, "Y": 11.2}, "method": "One cell of this glass, which learned potentials quenched from the melt and DFT then relaxed. One cell's values scatter about the glass's. Springs kept the hot anions from pairing. So fast a quench leaves more disorder than a real glass has, and the composition may really crystallise or unmix. VASP then calculated the cells in r²SCAN+rVV10 at one k-point, without spin. A learned potential proposes how the ions follow a strain or a field, and directions in which it slides are pinned. That can leave one cell's modulus a fifth too high. The moduli are Voigt's averages, an upper bound. Neighbours are counted within 1.32 times the cation's usual distance to its three nearest anions, and their means are over the cations. The mean bond length averages each kind of bond's median. The formation energy is from the elements' crystals and molecules, with no correction. The electrons' responses are plain r²SCAN's. The spectrum is of independent electrons on a finer mesh, with the empty bands raised by HSE06's shift. Tauc's line is fitted where α is 30,000 to 200,000 per cm, and no gap is given where it ends well below the cells' lowest transitions. The index is at 633 nm, from ε∞ in a finite field, with that spectrum's dispersion.", "check_against_measurements": {"summary": "Against measurements on dense films and bulk glasses of oxides and oxynitrides, this method's mean error, and its root-mean-square error in a change, were: density 1% low and 5% (45 cases); Young's modulus 18% low and 21% (29 cases); index 1% high and 3% (34 cases); dielectric constant κ 3% low and 37% (76 cases); Tauc gap 13% low and 23% (31 cases, and 1 with no value). Over amorphous materials of all sorts, they were 1% high and 2% for 50 bond lengths, and 1% high and 13% for 53 coordination numbers. No formation energy or thermal conductivity was compared.", "properties": {"density": {"bar": "met", "least_change_taken_as_resolved": "12%"}, "Young's modulus": {"bar": "missed, with an error in a change of 21% (23% among films), against a bar of 11% and 64% for predicting no change", "least_change_taken_as_resolved": "26%"}, "refractive index": {"bar": "missed, with an error in a change of 4.1% among films, against a bar of 3.5% and 19% for predicting no change", "least_change_taken_as_resolved": "7%"}, "dielectric constant κ": {"bar": "missed, with an error in a change of 37% (45% among films), against a bar of 15% and 90% for predicting no change", "least_change_taken_as_resolved": "57%"}, "Tauc gap": {"bar": "missed, with an error in a change of 23%, against a bar of 9% and 39% for predicting no change", "least_change_taken_as_resolved": "26%"}, "mean bond length": {"bar": "missed, with an error in a change of 2.7% among films, against a bar of 2% and 22% for predicting no change", "least_change_taken_as_resolved": "4%"}, "mean coordination number": {"bar": "missed, with an error in a change of 13% (15% among films), against a bar of 10% and 69% for predicting no change", "least_change_taken_as_resolved": "17%"}}}, "atoms_in_the_cell": {"Al": 20, "La": 3, "O": 60, "Sc": 5, "Y": 12}, "density_g_per_cm3": 4.147, "youngs_modulus_gpa": 117.57, "mean_coordination": 5.325, "mean_bond_length_angstrom": 2.075, "formation_energy_ev_per_atom": -3.527, "static_dielectric_constant": 12.801, "refractive_index": 1.845, "tauc_gap_ev": 5.848, "bulk_modulus_gpa": 101.369, "shear_modulus_gpa": 44.988, "electronic_dielectric_constant": 3.33, "hse06_gap_between_levels_at_gamma_ev": 5.394, "failures": [], "structure_from_the_learned_potential": {"cubic_cell_side_angstrom": 10.875, "positions_angstrom": {"Al": [[2.813, 5.142, 5.96], [8.481, 8.075, 3.997], [9.828, 0.759, 9.938], [1.203, 7.134, 7.266], [6.967, 7.179, 1.563], [0.14, 1.104, 2.398], [7.696, 3.439, 3.316], [10.04, 6.975, 1.64], [6.232, 8.986, 10.012], [5.408, 1.478, 3.697], [8.173, 0.448, 4.325], [2.834, 5.005, 0.315], [2.994, 10.141, 2.994], [10.151, 0.994, 7.148], [10.574, 9.444, 8.375], [1.343, 7.619, 10.236], [10.422, 2.466, 4.515], [5.646, 5.03, 10.491], [6.676, 1.086, 9.528], [7.49, 1.558, 1.341]], "La": [[0.419, 9.609, 4.777], [8.878, 6.44, 9.48], [7.657, 9.243, 7.091]], "O": [[5.709, 7.82, 6.278], [4.273, 0.524, 2.474], [10.668, 7.22, 0.008], [6.911, 7.89, 3.186], [6.81, 7.715, 8.942], [8.754, 1.098, 6.016], [3.93, 5.617, 4.621], [7.236, 4.513, 10.069], [4.282, 8.927, 2.351], [6.845, 8.757, 0.737], [2.74, 10.849, 4.673], [7.74, 0.264, 2.55], [2.824, 3.786, 7.082], [6.047, 2.502, 2.162], [4.492, 8.699, 10.033], [8.46, 6.453, 1.113], [6.187, 0.511, 0.461], [0.325, 10.412, 6.988], [7.079, 2.086, 4.393], [0.455, 7.446, 5.696], [9.134, 10.775, 8.392], [3.019, 5.838, 1.888], [0.3, 5.721, 7.832], [9.123, 3.691, 4.576], [2.364, 8.547, 3.893], [4.18, 2.708, 4.131], [4.847, 5.228, 8.953], [10.009, 4.338, 10.055], [8.935, 4.204, 7.372], [1.663, 3.808, 10.776], [8.409, 6.813, 5.244], [5.577, 6.338, 0.856], [9.967, 0.831, 3.795], [8.238, 1.531, 10.447], [10.421, 1.992, 8.701], [1.159, 8.284, 8.606], [5.84, 10.671, 4.392], [2.835, 6.586, 6.948], [6.197, 4.207, 6.281], [2.052, 8.663, 0.586], [5.071, 1.892, 9.513], [6.713, 4.898, 3.344], [9.444, 8.143, 7.962], [0.617, 2.67, 3.072], [0.113, 5.655, 2.302], [2.671, 6.443, 10.188], [4.362, 4.053, 0.506], [1.291, 4.908, 5.075], [7.13, 2.188, 8.093], [1.387, 10.735, 2.381], [10.774, 10.103, 10.022], [6.281, 10.366, 8.865], [3.66, 9.224, 7.309], [4.017, 1.348, 7.017], [8.566, 9.609, 4.843], [0.36, 2.128, 6.043], [9.95, 8.091, 3.001], [8.63, 2.886, 1.926], [2.81, 0.619, 10.398], [10.712, 1.277, 0.68]], "Sc": [[6.067, 9.972, 2.249], [1.386, 10.521, 0.339], [3.835, 7.724, 0.854], [8.512, 3.315, 9.17], [7.742, 2.912, 6.278]], "Y": [[0.859, 3.816, 8.695], [10.614, 3.806, 1.215], [4.511, 7.308, 8.211], [6.315, 6.052, 5.187], [1.742, 6.466, 3.59], [2.638, 1.967, 5.538], [3.958, 10.83, 8.638], [4.32, 1.774, 0.649], [4.929, 3.291, 7.816], [10.055, 5.474, 5.857], [4.66, 4.439, 2.832], [4.247, 9.233, 5.318]]}}, "structure_relaxed_by_dft": {"cubic_cell_side_angstrom": 10.87, "positions_angstrom": {"Al": [[2.811, 5.136, 5.955], [8.474, 8.074, 3.988], [9.82, 0.746, 9.931], [1.208, 7.136, 7.26], [6.969, 7.179, 1.548], [0.131, 1.107, 2.396], [7.679, 3.436, 3.313], [10.037, 6.977, 1.625], [6.24, 8.971, 10.003], [5.399, 1.472, 3.702], [8.17, 0.451, 4.332], [2.832, 5.007, 0.319], [3.0, 10.151, 2.996], [10.144, 0.992, 7.142], [10.57, 9.435, 8.365], [1.339, 7.617, 10.224], [10.424, 2.485, 4.508], [5.644, 5.026, 10.49], [6.673, 1.08, 9.528], [7.487, 1.557, 1.342]], "La": [[0.425, 9.604, 4.76], [8.877, 6.42, 9.452], [7.656, 9.238, 7.089]], "O": [[5.713, 7.821, 6.283], [4.269, 0.533, 2.478], [10.656, 7.216, 10.86], [6.907, 7.891, 3.173], [6.816, 7.697, 8.938], [8.739, 1.093, 6.023], [3.936, 5.618, 4.624], [7.228, 4.489, 10.069], [4.279, 8.937, 2.337], [6.862, 8.763, 0.732], [2.752, 10.85, 4.676], [7.736, 0.265, 2.556], [2.829, 3.784, 7.081], [6.049, 2.503, 2.176], [4.5, 8.695, 10.035], [8.459, 6.442, 1.107], [6.183, 0.517, 0.466], [0.32, 10.402, 6.972], [7.076, 2.08, 4.395], [0.464, 7.451, 5.685], [9.134, 10.761, 8.389], [3.024, 5.849, 1.886], [0.307, 5.721, 7.826], [9.11, 3.693, 4.575], [2.373, 8.549, 3.885], [4.174, 2.702, 4.146], [4.836, 5.221, 8.955], [10.006, 4.326, 10.041], [8.917, 4.22, 7.381], [1.662, 3.801, 10.793], [8.4, 6.811, 5.232], [5.576, 6.351, 0.836], [9.959, 0.847, 3.8], [8.233, 1.521, 10.445], [10.415, 1.983, 8.695], [1.162, 8.284, 8.597], [5.835, 10.662, 4.396], [2.836, 6.586, 6.933], [6.194, 4.209, 6.277], [2.039, 8.656, 0.587], [5.071, 1.888, 9.516], [6.708, 4.902, 3.342], [9.448, 8.13, 7.941], [0.616, 2.675, 3.059], [0.12, 5.662, 2.29], [2.666, 6.442, 10.177], [4.362, 4.058, 0.513], [1.288, 4.899, 5.072], [7.124, 2.177, 8.091], [1.385, 10.737, 2.386], [10.778, 10.095, 10.011], [6.289, 10.353, 8.861], [3.664, 9.214, 7.315], [4.009, 1.35, 7.032], [8.563, 9.605, 4.84], [0.348, 2.134, 6.043], [9.944, 8.09, 2.992], [8.623, 2.883, 1.927], [2.814, 0.606, 10.408], [10.696, 1.269, 0.677]], "Sc": [[6.071, 9.969, 2.243], [1.376, 10.516, 0.349], [3.829, 7.722, 0.856], [8.509, 3.299, 9.169], [7.738, 2.915, 6.279]], "Y": [[0.868, 3.816, 8.696], [10.599, 3.811, 1.212], [4.51, 7.301, 8.212], [6.303, 6.054, 5.182], [1.735, 6.47, 3.589], [2.633, 1.969, 5.55], [3.957, 10.815, 8.647], [4.311, 1.782, 0.651], [4.933, 3.284, 7.817], [10.046, 5.481, 5.86], [4.658, 4.433, 2.838], [4.239, 9.209, 5.321]]}}, "run_times": ["melt and quench on the learned potential PET-MAD-S 1.6 (with VASP's single points, to correct its pressure), 6 runs (100 atoms): 7,081 to 7,346 s each on 4 vCPUs (AMD EPYC).", "r²SCAN+rVV10 relaxation in VASP, 6 runs (100 atoms): 462 to 2,077 s each on 16 vCPUs (AMD EPYC).", "r²SCAN response to a field in VASP, 4 runs (100 atoms): 1,156 to 3,477 s each on 16 vCPUs (AMD EPYC, Intel Xeon).", "r²SCAN+rVV10 force constants in VASP, 4 runs (100 atoms): 591 to 1,553 s each on 16 vCPUs (AMD EPYC, Intel Xeon).", "r²SCAN+rVV10 elastic constants in VASP, 5 runs (100 atoms): 887 to 1,405 s each on 16 vCPUs (AMD EPYC, Intel Xeon).", "HSE06 levels in VASP, 4 runs (100 atoms): 141 to 358 s each on 16 vCPUs (AMD EPYC, Intel Xeon).", "r²SCAN optical spectrum in VASP, 4 runs (100 atoms): 916 to 1,004 s each on 16 vCPUs (AMD EPYC).", "r²SCAN+rVV10 elastic constants in VASP, with no result: 785 s on 16 vCPUs (Intel Xeon)."]}